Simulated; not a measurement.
{"formula": "LaCu4Au", "space_group": "F-43m", "property": "plasma frequency and Fermi velocity", "method": {"name": "r²SCAN", "program": "The DFT code and BoltzTraP2 26.3.1", "known_error": "In our tests on 28 metals, its plasma frequencies missed the measured ones by 13% in the median and were mostly too high, most of all in the magnets Fe and FeSn, at 1.7 and 2.6 times the measured."}, "notes": ["BoltzTraP2 interpolated the bands from 84 irreducible k-points. The sums over the Fermi surface are at 300 K, without spin–orbit coupling. The plasma frequency is Drude's, unscreened. All electrons are taken to have one mean free path λ, which isn't calculated. Correlations that make electrons heavier are left out."], "values": {"plasma_frequency_eV": 3.63, "rms_fermi_velocity_1e5_m_per_s": 4.4, "resistivity_times_mean_free_path_1e-16_ohm_m2": 18.1}, "structure": {"cell": {"a": 7.24}, "sites": [["La", "4a", 0, 0, 0], ["Cu", "16e", 0.623, 0.623, 0.623], ["Au", "4c", 0.25, 0.25, 0.25]], "relaxed_in": "r²SCAN", "starting_structure": "a calculated one from the Alexandria database"}, "ground_state": {"method": "r²SCAN", "program": "dft", "energy_above_hull_meV_per_atom": 46, "magnetic_order": "none"}, "notes_on_the_results": {"notes": ["On their own k-mesh, these sums have 0.41 states per eV and atom at the Fermi level."]}, "run_times": {"this_property": ["r²SCAN single point with band energies, 3 runs (6 atoms, 8×8×8 k-mesh): from 16 s (bands at 35 k-points) to 33 s (bands at 320 k-points) on 4 vCPUs (AMD EPYC), summing to 66 s.", "BoltzTraP2, band interpolation and Boltzmann transport, 2 runs (6 atoms, 3 bands): 6 s (35 irreducible k-points) and 6 s (84 irreducible k-points) on 4 vCPUs (AMD EPYC).", "Together these used 5.2 vCPU-minutes."]}}